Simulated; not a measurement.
{"formula": "Ba3U2O7", "space_group": "C2", "property": "Bader charges", "method": {"name": "r²SCAN+U (U = 1 eV on uranium), with Bader's analysis of the density", "program": "our DFT code", "known_error": "In our tests on over 100 crystals, our DFT code's and VASP's mean charges of an element differed by 0.01 e in the median, and by about 0.3 e at most, in perchlorates, where our DFT code's match a calculation with all the electrons."}, "notes": ["A Bader charge is not an oxidation state: in a salt it's usually smaller, and in an alloy it also counts how the atoms share the space.", "Our own script averages the atoms' charges, and gives any maximum of the density on a bond between two like atoms of a non-metal or metalloid to those atoms.", "The values leave out spin–orbit coupling.", "The remaining notes are on the crystal's structure and ground state.", "The ground state's moments on uranium are the spins alone, without the orbital moments that spin–orbit coupling brings. The real moments on uranium, and their order, may be quite different, or they may vanish.", "An order of f orbitals can distort a crystal far more here than it really does.", "In our tests on UO₂, CeO₂ and CeF₃, the gap in r²SCAN+U was about 1 to 3 eV too narrow (against the measured gaps in Chen and Kaltsoyannis, J. Phys. Chem. C 126, 11426, 2022; Lukens et al., Chemical Science, 2023; and Itoh et al., Journal of Luminescence, 2009).", "With spin–orbit coupling a gap in r²SCAN+U is usually too narrow, so it needn't be nearer the real one than the gap without.", "r²SCAN+U can choose the wrong magnetic order, or give one to a crystal that really has none."], "caution": "The crystal's structure or ground state is in some doubt; see the notes after the results.", "structure": {"cell": {"a": 22.712, "b": 4.489, "c": 4.484, "beta": 101.13}, "sites": [["Ba", "2a", 0, 0, 0], ["Ba", "4c", 0.187, 0.9376, 0.1707], ["U", "4c", 0.1005, 0.4501, 0.6002], ["O", "2b", 0, 0.407, 0.5], ["O", "4c", 0.0975, 0.4316, 0.0992], ["O", "4c", 0.0998, 0.9491, 0.6071], ["O", "4c", 0.2002, 0.4727, 0.7297]], "relaxed_in": "r²SCAN+U (U = 1 eV on uranium)", "starting_structure": "a calculated one from the Alexandria database"}, "values": {"mean_charges_e": {"Ba": 1.55, "U": 2.5, "O": -1.38}, "mean_basin_volumes_Å3": {"Ba": 26.0, "U": 16.4, "O": 16.2}}, "ground_state": {"method": "r²SCAN+U", "program": "our DFT code", "energy_above_hull_meV_per_atom": 42, "magnetic_order": "ferromagnetic", "kind_of_order_is_decided_in_this_method": false}, "notes_on_the_results": {"notes": ["The remaining notes are on the crystal's structure and ground state.", "The crystal's relaxation began in space group I4/mmm with 12 atoms in the primitive cell, and didn't keep that symmetry.", "The magnetic order is undecided, since the lowest states are too close to rank with confidence."]}, "run_times": {"this_property": ["Our DFT code, r²SCAN+U single point with Bader charges (12 atoms, 200 k-points, spin-polarised): 1.8 min on 16 vCPUs (Intel Xeon)."]}}